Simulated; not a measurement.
{"formula": "Li3Cr2TiS6", "space_group": "C2/m", "property": "magnetic ordering temperature, exchange couplings and magnons", "method": {"name": "r²SCAN fit to collinear orders' energies, with a classical Monte Carlo", "program": "The DFT code and UppASD 6.0.2", "known_error": "On insulators in our tests, it came within a quarter of the measured ordering temperature for 8 of 17, and was mostly too high."}, "notes": ["These values belong to the calculated collinear order, which may well not be the real one, and another order would have others.", "The Curie–Weiss temperature is much rougher than an ordering temperature, and can have the wrong sign where couplings compete.", "For Cr, Mn, Fe and Ni, r²SCAN's couplings are about 1.2 to 2.2 times too strong (judging by Alaei et al., arXiv:2504.15764). Classical spins order too low, which partly hides that in the temperature.", "The remaining notes are on the crystal's structure and ground state.", "r²SCAN can choose the wrong magnetic order, or give one to a crystal that really has none."], "caution": "Some of these results are doubtful; see the notes after them.", "structure": {"cell": {"a": 15.726, "b": 3.499, "c": 7.261, "beta": 106.2}, "sites": [["Li", "2a", 0, 0, 0], ["Li", "4i", 0.3331, 0, 0.6687], ["Cr", "4i", 0.334, 0, 0.1682], ["Ti", "2c", 0, 0, 0.5], ["S", "4i", 0.1644, 0, 0.5982], ["S", "4i", 0.1739, 0, 0.066], ["S", "4i", 0.495, 0, 0.2544]], "relaxed_in": "r²SCAN", "starting_structure": "a calculated one, made by putting other elements into a structure from the Materials Project or the Crystallography Open Database and relaxing it with the learned potential PET-OMat"}, "values": {"neel_temperature_K": null}, "ground_state": {"method": "r²SCAN", "program": "dft", "energy_above_hull_meV_per_atom": 23, "magnetic_order": "antiferromagnetic"}, "notes_on_the_results": {"notes": ["The fit is too poor for any of the figures below to be given as a value. Such a misfit comes from couplings of more than two spins, from orbitals that are filled differently in different orders, or from longer couplings than could be fitted.", "The couplings are from the energies of collinear orders, with the relaxed crystal held. 30 runs were made, in cells of up to 48 atoms, of which 1 is left out, for moments that changed their sizes or directions. The k-meshes have 24 to 96 points. The order's distortion, which is averaged out of the structure, is left out of these runs too. It lowers the calculated order, so the model can understate that order's stability and its ordering temperature.", "They are fitted to E = −Σ J e·e over pairs of unit vectors, so a positive J favours parallel spins. There are 7 couplings, out to 6.4 Å, which take in those of longer bonds. Of the couplings, 4 are too small to tell from none, and taken as none. The fit has no separate term for 5 bonds within that reach, the shortest at 6.05 Å, so their couplings are either missing or taken in by others. The model lacks a coupling between spins two steps apart along a row of neighbours, at 7.0 Å. The fit misses the energies by 1.9 meV per spin, where those energies span 25 meV per spin. The spins are Cr 3.0 and Ti 1.0 μB, by the orders' net moments.", "The chief couplings in meV, each with the first atom's number of such neighbours and how their spins lie: Cr–Ti −5.45 (2 at 3.49 Å, 75% opposed); Ti–Ti +7.85 (2 at 3.50 Å, half opposed); Cr–Cr +7.02 (2 at 3.52 Å, 25% opposed).", "All of one atom's couplings add up to: Cr +12.5, Ti +10.9 meV. In such a sum each counts as positive where it favours this order. In the model, parallel spins lie 6.0 meV per spin above this order, with the structure held.", "Cooled in UppASD, the model ends in a spiral or canted state, 8.6 meV per spin below this order. That gain is 59.0% of the cooled state's energy. In that state the Cr–Ti pairs at 3.49 Å that are parallel in this order have a mean cosine of −1.00, and the Ti–Ti pairs at 3.50 Å that are opposed in this order have a mean cosine of +1.00.", "In a classical Monte Carlo (UppASD) the cooled state orders at 49 K, against 117 K in mean field. That state isn't the collinear order that was calculated. In one direction its order has next to no stiffness, since its layers or chains are hardly coupled or since couplings cancel, and a lone layer or chain of such spins never quite orders. So the Monte Carlo's figure is only an estimate: the temperature at which the order spreads across the finite sample that was simulated, or across one of its layers. Whether and where the real crystal orders would depend on its anisotropy and on quantum fluctuations, which are left out. The Curie–Weiss temperature is +28 K for these classical spins.", "With the same couplings, quantum spins that all had one S would have mean-field and Curie–Weiss temperatures (S + 1)/S times as large as these classical ones. But the model's moments differ in size, and if the real spins do too, no such factor holds.", "The remaining notes are on the crystal's structure and ground state.", "In its magnetic order, a distortion strains the crystal by up to 0.2% and shifts atoms by up to 0.06 Å, which is averaged out in the structure that is given.", "Calculated moments can open a gap as narrow as this crystal's in one that is really a metal, as r²SCAN's do in TaSe₂, though a real gap may also be wider."]}, "run_times": {"this_property": ["r²SCAN single point, 27 runs (spin-polarised): from 14 s (24 atoms, 54 k-points) to 5.6 min (24 atoms, 60 k-points) on 16 vCPUs, summing to 27 min.", "r²SCAN single point, 3 runs (12 atoms, 96 k-points, spin-polarised): 28 to 42 s each on 4 vCPUs (Intel Xeon), summing to 1.7 min.", "UppASD, classical Heisenberg Monte Carlo temperature scan with the model's ground state (12 spins and 28 couplings per cell, supercells of some thousands of spins): 2.5 min on 16 vCPUs (AMD EPYC).", "Together these used 7.9 vCPU-hours."]}}